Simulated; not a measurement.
{"formula": "YNpO4(OH)2", "space_group": "P-1", "property": "spin–orbit splittings at the band edges", "method": {"name": "r²SCAN with spin–orbit coupling", "program": "dft", "known_error": "In our tests on 11 semiconductors with no atom heavier than tellurium, r²SCAN's split-off energies were typically 5% under the measured ones (in Carrier and Wei, arXiv:cond-mat/0403409), while its gaps are usually too narrow, and its spin splittings have had only one test against measurement (Sakano et al., arXiv:1205.3005)."}, "notes": ["The bands, and so the gap, were made self-consistent with spin–orbit coupling, with no atom moved.", "The crystal has an inversion, which with time reversal keeps every level twofold, so no band's spins are split.", "Coordinates of k are in the reciprocal axes of the conventional cell.", "The remaining notes are on the crystal's structure and ground state.", "Where empty 5f levels set the gap, that in r²SCAN can be far narrower than a hybrid functional's, and we haven't tested it against measurement.", "With spin–orbit coupling a gap in r²SCAN is usually too narrow, so it needn't be nearer the real one than the gap without."], "structure": {"cell": {"a": 5.108, "b": 5.291, "c": 5.906, "alpha": 63.22, "beta": 67.24, "gamma": 63.58}, "sites": [["Y", "1a", 0, 0, 0], ["Np", "1h", 0.5, 0.5, 0.5], ["O", "2i", 0.0764, 0.7502, 0.7461], ["O", "2i", 0.2762, 0.5763, 0.2701], ["O", "2i", 0.4037, 0.1428, 0.721], ["H", "2i", 0.1009, 0.2575, 0.2708]], "relaxed_in": "r²SCAN", "starting_structure": "a calculated one from the Alexandria database"}, "values": {"r²SCAN_gap_without_the_coupling_eV": 1.35, "r²SCAN_gap_with_the_coupling_eV": 1.21, "valence_top_at": "near k = (0.26, 0.25, 0.31)", "conduction_bottom_at": "zone-boundary point k = (0.5, 0.5, 0.5)", "valence_spin_splitting_meV": 0, "valence_spin_splitting_coefficient_α_eV_Å": 0, "conduction_spin_splitting_meV": 0, "conduction_spin_splitting_coefficient_α_eV_Å": 0}, "ground_state": {"method": "r²SCAN", "program": "dft", "energy_above_hull_meV_per_atom": 41, "magnetic_order": "none"}, "notes_on_the_results": {"notes": ["Without the coupling, the conduction edge at the zone-boundary point k = (0.5, 0, 0) has three levels within 987 meV. With it, the second pair of levels there lies 806 meV higher than the first, and the third 1.18 eV higher. The closest fit to one threefold level has a split-off energy of 598 meV. That doesn't count as a value, since they may be unrelated f levels of Np.", "Without the coupling, the valence edge isn't a threefold level that lies clear of the other bands, so it gets no split-off energy."]}, "run_times": {"this_property": ["r²SCAN+SOC single point with band energies (10 atoms, 80 k-points, with a search for the band edges over many further k-points): 1.9 min on 16 vCPUs (Intel Xeon)."]}}